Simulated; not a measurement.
{"formula": "PaAgSbN", "space_group": "P4/nmm", "property": "electric field gradients and quadrupole couplings", "method": {"name": "r²SCAN", "program": "dft", "known_error": "In our tests on 74 crystals, 83 quadrupole couplings of various elements lay typically 10% from the measured ones, and within 25% four times in five, though small ones can be far off."}, "notes": ["The gradients are for atoms at rest. Vzz is the tensor's principal value of largest size. A coupling is the size of eQVzz/h, for the isotope's tabulated quadrupole moment Q (Stone, IAEA, INDC(NDS)-0833, 2021).", "Spin–orbit coupling is left out, which can move the gradients at and beside Pa and Sb. In our tests it moved some heavy elements' by next to nothing, and Bi's in Bi₂Se₃ by over half.", "The remaining notes are on the crystal's structure and ground state.", "Few compounds of Pa have been made, so a missing competing phase is likelier than usual.", "DFT can miss strong correlation in the 5f bands of protactinium, so the real states at the Fermi level may be quite different."], "caution": "Some of these results are doubtful; see the notes after them.", "structure": {"origin_choice": 2, "cell": {"a": 4.01, "c": 9.731}, "sites": [["Pa", "2c", 0.25, 0.25, 0.3811], ["Ag", "2a", 0.75, 0.25, 0], ["Sb", "2c", 0.25, 0.25, 0.7885], ["N", "2b", 0.75, 0.25, 0.5]], "relaxed_in": "r²SCAN", "starting_structure": "a calculated one from the Alexandria database"}, "values": {"sites": {"Pa": {"Vzz_1e21_V_per_m2": null}, "Ag": {"Vzz_1e21_V_per_m2": 0.91, "asymmetry": 0.0}, "Sb": {"Vzz_1e21_V_per_m2": 12.2, "asymmetry": 0.0, "Vzz_axis": "along c", "isotope": "121Sb", "quadrupole_coupling_size_MHz": 160, "highest_NQR_line_MHz": 48.0}, "N": {"Vzz_1e21_V_per_m2": 0.25, "asymmetry": 0.0, "isotope": "14N", "quadrupole_coupling_size_MHz": 0.121, "highest_NQR_line_MHz": 0.091}}}, "ground_state": {"method": "r²SCAN", "program": "dft", "energy_above_hull_meV_per_atom": 0, "magnetic_order": "none"}, "notes_on_the_results": {"notes": ["In 10²¹ V/m², Vzz comes out as +35.8 (asymmetry 0.00) at Pa. That isn't given as a value, since the f shell may be partly filled, and this calculation can't be relied on for which of its orbitals are filled.", "By Löwdin's projections, Sb's p orbital along the axis of Vzz holds 1.24 electrons, and the two across it 1.27 each on average. These counts move charge from anions to cations, so they compare only between sites with like neighbours, and to about 0.03 electron. In our tests an imbalance of under 0.2 electron followed the gradient poorly.", "At Ag and N, a coarser mesh of k-points may change the gradient by up to a quarter, or by 0.04 × 10²¹ V/m² where it is small.", "The remaining notes are on the crystal's structure and ground state.", "The ground state's bands, in r²SCAN, touch or overlap only slightly, and that functional can close a real gap.", "Spin–orbit coupling takes the ground state's density of states at the Fermi level from 0.09 to 0.06 per eV per atom."]}, "run_times": {"this_property": ["r²SCAN single point with electric field gradients (8 atoms, 2,400 k-points): 46 s on 16 vCPUs (Intel Xeon).", "r²SCAN single point with electric field gradients (8 atoms, 1,210 k-points): 68 s on 4 vCPUs (Intel Xeon).", "r²SCAN single point (8 atoms, 576 k-points): 46 s on 4 vCPUs (Intel Xeon).", "Together these used 20 vCPU-minutes."]}}